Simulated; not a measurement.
{"formula": "Co2GeO3", "space_group": "P-1", "property": "magnetic ground state among collinear orders", "method": {"name": "r²SCAN+U (U = 2.3 eV on Co)", "program": "dft", "known_error": "On oxides and halides with a U in our tests, it told rightly whether a magnet has a net moment or is an antiferromagnet in 158 of 184, missed measured ordered moments by 0.3 μB on average, and gave an order to 10 of 11 that really have none. Its competing phases and elements may have used one too. Put on one zero, their energies agreed within 0.13 meV per atom in nine of ten, but about one magnetic run in fifty ended in another state."}, "notes": ["The moments are spins alone, and a site's is that within a sphere whose radius is about 0.4 of its atom's shortest bond.", "A label such as Co1 counts that element's sites, in the structure's order.", "In our tests on oxides, the gap in r²SCAN with a U missed measured ones by 0.5 eV on average, and was about as often too wide as too narrow."], "caution": "Some of these results are doubtful; see the notes after them.", "structure": {"cell": {"a": 5.024, "b": 5.338, "c": 6.082, "alpha": 90.89, "beta": 92.87, "gamma": 113.14}, "sites": [["Co", "2i", 0.0222, 0.3579, 0.2044], ["Co", "2i", 0.2265, 0.9274, 0.3757], ["Ge", "2i", 0.3891, 0.3154, 0.7594], ["O", "2i", 0.0423, 0.2849, 0.8819], ["O", "2i", 0.1794, 0.2737, 0.4857], ["O", "2i", 0.3607, 0.9505, 0.718]], "relaxed_in": "r²SCAN+U (U = 2.3 eV on Co)", "starting_structure": "a calculated one from the Alexandria database"}, "values": {"magnetic_order": "antiferromagnetic", "kind_of_order_is_decided_in_this_method": true, "net_moment_μB_per_formula_unit": 0.0, "site_moments_μB": {"Co1": [2.5, -2.5], "Co2": [2.51, -2.51], "O3": [0.04, -0.04], "O1": [0.05, -0.05], "O2": [0.03, -0.03]}, "list_of_orders": [{"order": "the ground state's order (spins opposed in none of the Co2–Co2 pairs at 2.90 Å, all of the Co1–Co1 pairs at 2.98 Å, none of the Co1–Co2 pairs at 2.99 Å, all at 3.02 Å, all at 3.77 Å and all at 3.94 Å)", "energy_meV_per_magnetic_atom": -26}, {"order": "spins opposed in all of the Co2–Co2 pairs at 2.90 Å, all of the Co1–Co1 pairs at 2.98 Å, none of the Co1–Co2 pairs at 2.99 Å, all at 3.02 Å, all at 3.77 Å and all at 3.94 Å", "energy_meV_per_magnetic_atom": -22}, {"order": "spins opposed in all of the Co2–Co2 pairs at 2.90 Å, all of the Co1–Co1 pairs at 2.98 Å, none of the Co1–Co2 pairs at 2.99 Å, none at 3.02 Å, all at 3.77 Å and all at 3.94 Å", "energy_meV_per_magnetic_atom": -21}, {"order": "parallel spins", "energy_meV_per_magnetic_atom": 0}]}, "ground_state": {"method": "r²SCAN+U", "program": "dft", "energy_above_hull_meV_per_atom": 261}, "notes_on_the_results": {"notes": ["By their coarse meshes of k-points, the list's energies can be several meV off.", "The crystal's relaxation began in space group C2/c with 12 atoms in the primitive cell, and didn't keep that symmetry.", "The lowest calculated mixture of competing phases rests on the fitted energy of Co, with which that metal's compounds are usually off by 0.1 eV for each of its atoms, and seldom by over 0.3. Alloys and other metal-rich compounds of Co are left out in r²SCAN+U, and one of them might lower the mixture.", "Spins are parallel out to 2.95 Å, and opposed in all of the Co1–Co1 pairs at 2.98 Å and in all of the Co1–Co2 pairs at 3.04 Å. The pairs that O bridges at over 140° are Co–O–Co at 3.95 Å (150°), all opposed.", "This is the lowest state found from 35 collinear starts. The list's distances and energies, per Co, are from rougher runs with fewer k-points, on the structure relaxed from parallel spins. With the two compared states relaxed and with the full k-points, this state lies 27 meV per Co below parallel spins. The list leaves out further states, from −18.3 up.", "The electrons with a U may settle in several states, and this is the lowest that a search found in this cell."]}}